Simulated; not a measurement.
{"material": "amorphous Zr₃₄La₃₁Mg₂₄Hf₁₁ oxynitride with 12% N", "nominal_atomic_percent": {"Hf": 4.38, "La": 12.33, "Mg": 9.55, "N": 7.23, "O": 53.0, "Zr": 13.52}, "how_its_cells_were_made": "The learned potential PET-MAD-S 1.6 cooled 6 melts of about 101 atoms (starting temperature 4200 to 4500 K) at 92 to 98 K/ps, with its pressure corrected to DFT's, to 45% of their starting temperature, and then to 300 K in a few ps. VASP, in r²SCAN+rVV10 without spin, then relaxed each glass's atoms and volume at 0 K. Springs kept the hot anions from pairing. So fast a quench leaves more disorder than a real glass has, and the composition may really crystallise or unmix.", "cell": "Number 6 of 6. One cell's values scatter about the glass's.", "atoms_in_the_cell": {"Hf": 5, "La": 12, "Mg": 10, "N": 8, "O": 54, "Zr": 14}, "structure": {"method": "A learned potential's quench, last relaxed in r²SCAN+rVV10 by our DFT code.", "cubic_cell_side_angstrom": 11.286, "positions_angstrom": {"Hf": [[0.69, 3.44, 2.07], [11.02, 0.73, 3.35], [3.05, 0.14, 0.54], [9.67, 8.7, 1.95], [9.55, 0.36, 0.62]], "La": [[6.39, 1.58, 6.69], [8.82, 3.52, 3.82], [5.78, 9.06, 6.6], [6.02, 5.44, 5.94], [4.19, 8.12, 10.53], [2.68, 0.09, 7.59], [10.92, 2.19, 6.53], [0.55, 2.0, 10.0], [3.14, 1.01, 3.99], [10.26, 6.82, 4.86], [2.34, 7.37, 7.36], [9.99, 5.63, 0.36]], "Mg": [[7.5, 8.47, 10.89], [3.69, 2.96, 1.35], [10.24, 9.06, 10.31], [1.38, 8.12, 1.34], [11.11, 5.22, 7.9], [3.38, 6.22, 2.12], [5.5, 5.7, 8.79], [3.33, 3.17, 6.95], [5.96, 3.34, 3.09], [1.45, 9.89, 9.94]], "N": [[6.84, 2.33, 9.55], [10.65, 1.84, 1.74], [4.86, 0.96, 0.09], [9.67, 10.67, 2.57], [5.33, 7.1, 1.71], [1.25, 9.24, 6.27], [10.65, 4.78, 2.81], [2.59, 4.37, 2.64]], "O": [[6.94, 4.91, 2.39], [2.94, 3.19, 10.69], [9.44, 9.62, 5.79], [7.29, 5.08, 8.01], [5.48, 3.63, 0.51], [4.66, 6.97, 7.53], [0.12, 8.31, 3.06], [3.31, 4.63, 5.7], [2.2, 1.59, 1.56], [10.89, 7.84, 0.48], [8.15, 5.72, 4.57], [7.47, 0.48, 0.28], [0.61, 4.18, 0.12], [5.89, 9.6, 10.75], [9.32, 2.21, 10.67], [1.79, 2.28, 7.73], [0.05, 4.59, 5.92], [4.77, 3.89, 8.08], [11.01, 10.96, 10.75], [2.27, 0.38, 9.97], [7.32, 7.47, 6.72], [6.76, 11.04, 5.27], [8.89, 9.64, 0.34], [0.06, 0.14, 7.74], [3.97, 1.49, 6.06], [2.35, 6.66, 0.45], [0.93, 2.41, 4.16], [9.52, 1.11, 4.66], [0.32, 8.72, 8.96], [2.89, 8.03, 2.76], [7.94, 4.57, 11.11], [3.17, 9.21, 8.7], [4.78, 1.92, 2.74], [4.37, 5.56, 10.41], [1.56, 5.63, 8.79], [10.27, 7.04, 7.15], [6.59, 9.96, 2.77], [8.54, 2.65, 7.06], [4.12, 10.67, 2.21], [10.63, 3.32, 8.51], [7.34, 2.08, 2.28], [1.56, 6.78, 4.92], [4.65, 1.06, 8.68], [6.51, 3.38, 4.95], [9.61, 5.47, 9.26], [8.62, 8.29, 3.64], [5.78, 7.56, 4.42], [8.7, 8.53, 9.25], [2.41, 9.47, 0.3], [6.58, 6.86, 10.09], [1.34, 10.8, 3.64], [8.2, 7.17, 1.24], [6.6, 10.73, 8.01], [3.79, 9.54, 4.82]], "Zr": [[8.41, 10.44, 4.34], [6.17, 5.64, 0.44], [6.19, 0.1, 9.83], [1.75, 8.91, 4.31], [4.77, 8.85, 3.08], [8.58, 3.56, 8.84], [2.29, 5.1, 10.53], [4.74, 2.76, 9.75], [7.19, 6.84, 3.08], [8.49, 6.9, 8.22], [10.86, 9.54, 7.27], [1.72, 4.77, 4.61], [5.98, 0.42, 1.84], [7.43, 2.66, 0.23]]}}, "density": {"method": "The volume that VASP's r²SCAN+rVV10 gave after the learned potential's quench.", "known_error": "It was 4% from the measured density (root mean square) in 45 oxide glasses and dense films.", "g_per_cm3": 5.84}, "thermal_conductivity": {"method": "Calculated by the harmonic theory of Allen and Feldman, in r²SCAN+rVV10 without spin, by our plane-wave PAW DFT code. That relaxed the cell's atoms again at its volume, to 0.003 eV/Å, and found its force constants by perturbation theory, at 500 eV and Γ. They were interpolated to 4×4×4 wavevectors, with the long-ranged forces of the Born charges. A mode's diffusivity sums its couplings to the others by the heat flux, and we gave that sum's delta function a Gaussian's standard deviation of 1 meV, which is four spacings of the lower half of the modes. The modes have Bose–Einstein statistics, and the structure is frozen at every temperature. Anharmonicity, the long free paths of sound waves, any electrons' heat and a film's interfaces are left out.", "known_error": "It usually reads low, and it failed its check on films. For about 55 bulk oxide glasses at room temperature, it gave a median 0.8 of the measured value, and 0.65 to 1.1 for eight in ten. About a quarter of those were measured as diffusivities, which we multiplied by our own heat capacities. For 19 oxide and nitride films the median was 0.8 too, but that range was 0.5 to 1.6, and it predicted the changes between one laboratory's films no better than assuming none. In–Zn and In–Ga–Zn oxides read 0.45 to 0.75, and no oxide of Hf or Zr could be checked. Other temperatures are nearly unchecked, and the cold values can be much lower still, as Si₃N₄'s was at 100 K.", "at_300_k_w_per_m_k": 0.826, "along_x_y_and_z_at_300_k_w_per_m_k": [0.796, 0.858, 0.825], "by_temperature_w_per_m_k": {"100 K": 0.417, "150 K": 0.579, "200 K": 0.693, "250 K": 0.772, "300 K": 0.826, "400 K": 0.891, "500 K": 0.926, "600 K": 0.947}}, "dielectric_response": {"method": "Perturbation theory in r²SCAN+rVV10 by our DFT code, on a shifted 2×2×2 mesh, with the ions' part from the harmonic modes at Γ. One soft mode can dominate that part in a cell.", "known_error": "These weren't themselves checked against measurements. In 356 oxide cells both constants were a median 2% above those of a method in VASP, whose static constant erred by about 25% against measured oxides. That one was 1.6 to 1.8 times too high for five of nine films with much La or Zr, and only 0.4 to 0.6 of the four highest measured constants, those of Nb₂O₅, SrTa₂O₆, LaLuO₃ and a bismuth borate.", "electronic_dielectric_constant": 4.5, "static_dielectric_constant": 22.8, "mean_born_charges_e": {"Hf": 4.32, "La": 4.19, "Mg": 2.06, "N": -3.04, "O": -2.49, "Zr": 4.75}}, "run_times": ["r²SCAN+rVV10 relaxation, perturbation theory with a field and Allen–Feldman sums in our DFT code (103 atoms): 659 s on 16 vCPUs (AMD EPYC)."]}